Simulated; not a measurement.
{"formula": "Dy12C6I17", "space_group": "C2/c", "property": "electric field gradients and quadrupole couplings", "method": {"name": "r²SCAN+rVV10", "program": "our DFT code", "known_error": "In our tests on 74 crystals, none a known magnet or with a U, 83 quadrupole couplings lay typically 10% from the measured ones, but small ones can be far off, and in four salts with nearly degenerate d orbitals Fe's Mössbauer splittings were mostly 1.6 to 3 times too large."}, "notes": ["The gradients are for atoms at rest. Vzz is the tensor's principal value of largest size. A coupling is the size of eQVzz/h, for the isotope's tabulated quadrupole moment Q (Stone, IAEA, INDC(NDS)-0833, 2021). A site's number counts its element's sites in the structure's order.", "Spin–orbit coupling is left out, which can move the gradients at and beside I. In our tests it moved some heavy elements' by next to nothing, and Bi's in Bi₂Se₃ by over half.", "The gradients are those of the magnetic state, whose order, uneven filling of the orbitals or slight distortion can give a site a gradient or an asymmetry that the structure's symmetry forbids. Where it makes a site's atoms differ, the largest is given. An NQR line leaves out the hyperfine field of that order, which would split it.", "Any hyperfine field from the 4f moments of Dy is left out.", "The remaining notes are on the crystal's structure and ground state.", "Dy is calculated as trivalent, with its 4f electrons held in the core, so their moment and levels are left out. Its PAW file is pslibrary's, regenerated with an added f projector that was set by agreement with VASP.", "Dy is really divalent in salts such as its diiodide, but is held trivalent here. So this crystal may really lie above a mixture that holds Dy²⁺.", "The ground state leaves out spin–orbit coupling, which may narrow or close its gap.", "r²SCAN+rVV10 can choose the wrong magnetic order, or give one to a crystal that really has none."], "caution": "Some of these results are doubtful; see the notes after them.", "structure": {"cell": {"a": 19.143, "b": 12.066, "c": 18.433, "beta": 90.41}, "sites": [["Dy", "8f", 0.0023, 0.2963, 0.4768], ["Dy", "8f", 0.0407, 0.4911, 0.874], ["Dy", "8f", 0.047, 0.0279, 0.3466], ["Dy", "8f", 0.0729, 0.2658, 0.2123], ["Dy", "8f", 0.143, 0.4982, 0.5499], ["Dy", "8f", 0.1587, 0.2627, 0.3824], ["C", "8f", 0.0348, 0.4988, 0.5121], ["C", "8f", 0.0423, 0.3273, 0.3494], ["C", "8f", 0.0425, 0.2098, 0.3465], ["I", "4a", 0, 0, 0], ["I", "8f", 0.048, 0.2383, 0.8607], ["I", "8f", 0.1028, 0.4709, 0.7082], ["I", "8f", 0.1054, 0.0033, 0.1963], ["I", "8f", 0.1495, 0.2504, 0.0591], ["I", "8f", 0.1508, 0.2433, 0.5489], ["I", "8f", 0.1969, 0.0131, 0.3985], ["I", "8f", 0.2025, 0.4902, 0.8987], ["I", "8f", 0.2363, 0.2652, 0.2469]], "relaxed_in": "r²SCAN+rVV10", "starting_structure": "a calculated one from the Materials Project"}, "values": {"sites": {"Dy1": {"Vzz_1e21_V_per_m2": null}, "Dy2": {"Vzz_1e21_V_per_m2": null}, "Dy3": {"Vzz_1e21_V_per_m2": null}, "Dy4": {"Vzz_1e21_V_per_m2": null}, "Dy5": {"Vzz_1e21_V_per_m2": null}, "Dy6": {"Vzz_1e21_V_per_m2": null}, "C1": {"Vzz_1e21_V_per_m2": -2.48, "asymmetry": 0.08}, "C2": {"Vzz_1e21_V_per_m2": -2.05, "asymmetry": 0.4}, "C3": {"Vzz_1e21_V_per_m2": -2.3, "asymmetry": 0.82}, "I1": {"Vzz_1e21_V_per_m2": -19.3, "asymmetry": 0.73, "Vzz_axis": "at 89° to its shortest bond (to Dy)", "isotope": "127I", "quadrupole_coupling_size_MHz": 321, "highest_NQR_line_MHz": 88.9}, "I2": {"Vzz_1e21_V_per_m2": 19.2, "asymmetry": 0.97, "isotope": "127I", "quadrupole_coupling_size_MHz": 319, "highest_NQR_line_MHz": 84.8}, "I3": {"Vzz_1e21_V_per_m2": 9.56, "asymmetry": 0.61, "Vzz_axis": "towards a neighbouring Dy", "isotope": "127I", "quadrupole_coupling_size_MHz": 159, "highest_NQR_line_MHz": 44.9}, "I4": {"Vzz_1e21_V_per_m2": 7.46, "asymmetry": 0.1, "Vzz_axis": "at 40° to its shortest bond (to Dy)", "isotope": "127I", "quadrupole_coupling_size_MHz": 124, "highest_NQR_line_MHz": 37.2}, "I5": {"Vzz_1e21_V_per_m2": 8.64, "asymmetry": 0.78, "Vzz_axis": "at 44° to its shortest bond (to Dy)", "isotope": "127I", "quadrupole_coupling_size_MHz": 144, "highest_NQR_line_MHz": 39.5}, "I6": {"Vzz_1e21_V_per_m2": 13.0, "asymmetry": 0.29, "Vzz_axis": "at 46° to its shortest bond (to Dy)", "isotope": "127I", "quadrupole_coupling_size_MHz": 216, "highest_NQR_line_MHz": 63.8}, "I7": {"Vzz_1e21_V_per_m2": -20.1, "asymmetry": 0.78, "Vzz_axis": "at 88° to its shortest bond (to Dy)", "isotope": "127I", "quadrupole_coupling_size_MHz": 334, "highest_NQR_line_MHz": 91.6}, "I8": {"Vzz_1e21_V_per_m2": 6.06, "asymmetry": 0.38, "Vzz_axis": "at 63° to its shortest bond (to Dy)", "isotope": "127I", "quadrupole_coupling_size_MHz": 101, "highest_NQR_line_MHz": 29.5}, "I9": {"Vzz_1e21_V_per_m2": -17.1, "asymmetry": 0.84, "Vzz_axis": "along b", "isotope": "127I", "quadrupole_coupling_size_MHz": 285, "highest_NQR_line_MHz": 77.5}}}, "ground_state": {"method": "r²SCAN+rVV10", "program": "our DFT code", "energy_above_hull_meV_per_atom": 0, "magnetic_order_without_4f_moments": "ferromagnetic", "kind_of_order_is_decided_in_this_method": false}, "notes_on_the_results": {"notes": ["In 10²¹ V/m², Vzz comes out as +6.91 (asymmetry 0.73) at Dy1, −19.8 (asymmetry 0.33) at Dy2, −18.8 (asymmetry 0.18) at Dy3, −11.8 (asymmetry 0.61) at Dy4, −20.3 (asymmetry 0.13) at Dy5 and −4.21 (asymmetry 0.98) at Dy6. That isn't given as a value, since the 4f electrons are frozen as a round shell, which leaves out their own gradient.", "By Löwdin's projections, I1's p orbital along the axis of Vzz holds 1.87 electrons, and the two across it 1.72 each on average; I2's p orbital along the axis of Vzz holds 1.71 electrons, and the two across it 1.84 each on average; I7's p orbital along the axis of Vzz holds 1.87 electrons, and the two across it 1.73 each on average. These counts move charge from anions to cations, so they compare only between sites with like neighbours, and to about 0.03 electron. In our tests an imbalance of under 0.2 electron followed the gradient poorly.", "Where the asymmetry is near 1, Vzz's sign and axis say little.", "The remaining notes are on the crystal's structure and ground state.", "The magnetic order is undecided, since a rougher run with opposed spins, which are slight within the atomic spheres, ended near or below parallel spins and wasn't followed up.", "In r²SCAN+rVV10, a gap as narrow as this crystal's is often half the real one, or less."]}, "run_times": {"this_property": ["Our DFT code, r²SCAN+rVV10 single point with electric field gradients (70 atoms, 18 k-points, spin-polarised): 13 min on 16 vCPUs (Intel Xeon).", "Our DFT code, r²SCAN+rVV10 single point (70 atoms, 18 k-points, spin-polarised): 5.0 min on 16 vCPUs (AMD EPYC).", "Together these used 4.8 vCPU-hours."]}}